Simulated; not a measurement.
{"material": "amorphous Ni₆₆W₃₄", "nominal_atomic_percent": {"Ni": 66.0, "W": 34.0}, "how_its_cells_were_made": "The learned potential PET-MAD-S 1.6 cooled 6 melts of about 100 atoms (starting temperature 2000 to 2300 K) at 18 to 160 K/ps, with its pressure corrected to DFT's, to 45% of their starting temperature, and then to 300 K in a few ps. VASP, in r²SCAN at one k-point, without spin, then relaxed each glass's atoms and volume at 0 K. So fast a quench leaves more disorder than a real glass has, and the composition may really crystallise or unmix.", "cell": "Number 6 of 6. One cell's values scatter about the glass's.", "atoms_in_the_cell": {"Ni": 66, "W": 34}, "structure": {"method": "A learned potential's quench, relaxed in r²SCAN by VASP.", "cubic_cell_side_angstrom": 10.728, "positions_angstrom": {"Ni": [[9.05, 5.45, 3.71], [8.99, 2.96, 4.06], [2.1, 8.95, 7.88], [1.42, 8.42, 3.24], [0.46, 10.21, 8.86], [7.43, 0.36, 9.3], [0.77, 5.54, 9.89], [5.9, 10.47, 5.8], [4.74, 6.1, 4.73], [9.81, 0.71, 10.19], [4.37, 4.24, 1.69], [8.0, 5.93, 1.57], [4.39, 8.99, 6.82], [6.45, 9.33, 7.99], [2.85, 9.86, 2.02], [3.5, 6.92, 6.78], [8.26, 0.91, 5.18], [6.54, 2.65, 9.46], [6.14, 7.94, 5.73], [8.81, 2.42, 8.83], [2.22, 10.54, 4.37], [0.43, 7.95, 9.33], [5.68, 5.01, 9.43], [7.65, 7.17, 7.35], [10.35, 4.18, 8.26], [4.85, 1.85, 5.92], [0.87, 0.35, 2.67], [10.33, 5.22, 1.42], [1.81, 3.38, 9.4], [8.42, 9.98, 0.54], [9.42, 2.89, 6.43], [3.88, 8.13, 0.35], [5.37, 2.08, 1.58], [2.66, 0.73, 9.03], [0.09, 2.57, 2.41], [6.1, 9.18, 10.42], [2.89, 4.41, 3.52], [0.7, 10.36, 6.47], [7.17, 5.65, 5.36], [9.51, 6.44, 8.54], [5.28, 3.39, 7.65], [7.39, 6.95, 9.79], [4.1, 9.52, 9.07], [7.13, 1.7, 7.24], [3.47, 5.61, 10.72], [1.28, 3.89, 6.56], [5.16, 8.88, 2.17], [5.57, 5.69, 7.05], [7.47, 8.21, 1.41], [10.15, 8.3, 6.92], [1.83, 8.43, 5.64], [3.05, 2.48, 7.52], [6.94, 1.79, 3.31], [8.6, 3.57, 1.88], [2.68, 7.2, 9.22], [2.12, 9.49, 10.38], [2.59, 2.22, 4.95], [2.28, 6.12, 4.99], [0.1, 6.98, 4.85], [1.14, 6.06, 2.95], [6.52, 0.01, 1.67], [8.04, 9.44, 6.22], [8.53, 7.58, 4.93], [6.51, 4.02, 0.65], [9.55, 7.23, 0.17], [4.8, 3.03, 3.86]], "W": [[4.0, 8.64, 4.35], [8.81, 8.91, 9.04], [0.05, 9.49, 1.07], [1.85, 4.13, 1.19], [0.5, 4.1, 4.3], [9.48, 5.5, 6.23], [6.95, 3.24, 5.39], [1.46, 7.26, 0.82], [5.1, 0.9, 8.35], [4.3, 0.17, 0.4], [1.11, 6.43, 7.35], [5.15, 7.35, 8.82], [7.81, 1.8, 0.57], [4.69, 0.44, 3.61], [6.51, 4.56, 3.05], [3.61, 6.67, 2.56], [5.65, 6.51, 0.87], [9.11, 0.6, 2.68], [9.64, 7.66, 2.62], [7.61, 4.38, 7.79], [3.1, 0.17, 6.54], [6.56, 7.13, 3.41], [8.62, 4.8, 10.2], [10.41, 3.04, 10.65], [2.9, 2.04, 2.39], [7.25, 9.71, 3.81], [10.14, 9.59, 4.42], [0.57, 1.82, 7.97], [4.08, 2.81, 10.21], [0.18, 1.53, 4.91], [3.73, 4.24, 5.88], [1.48, 1.18, 0.37], [3.33, 4.96, 8.35], [9.25, 0.31, 7.44]]}}, "density": {"method": "The volume that VASP's r²SCAN gave after the learned potential's quench.", "known_error": "Against 31 measured amorphous metals it was 3% high on average, and its root-mean-square error in a change was 9%.", "g_per_cm3": 13.6}, "resistivity": {"method": "Calculated by the Kubo–Greenwood formula, in r²SCAN without spin, by our plane-wave PAW DFT code, at 500 eV on a shifted 3×3×3 mesh. The formula's delta function is broadened to a half-width of 0.1 eV at 1/e of its height. The conductivity is averaged over the axes. The structure is VASP's relaxed one, with no thermal motion, so the temperature enters only by the Fermi function. Spin–orbit coupling, localisation beyond the cell, and a real sample's impurities, voids and surfaces are left out.", "known_error": "It narrowly missed our bar on 93 measured amorphous metals with under 40% of Mn, Fe and Co. It was about 10% low on average, and the root-mean-square error of the logarithm was 26% (32% among films), against 53% for one constant. By a split made afterwards, the 71 that are based on transition metals give 21% against 28%, with 83% of clearly different pairs in the right order, where our bar is 85%. All ten that measure over 300 µΩ cm came out at 0.4 to 0.7 of that. Only one of the 93 held nitrogen, and none was a boride or phosphide of an early transition metal.", "cautions": ["Some of these results are doubtful; see the notes after them."], "at_300_k_microohm_cm": 128.0, "at_other_broadenings_microohm_cm": {"0.05 eV": 139.0, "0.2 eV": 124.0, "0.4 eV": 126.0}, "notes_on_the_results": {"cautions": ["In this cell, Bragg reflections are stronger than in most of our glasses, and such partial order can lower the resistivity.", "Among the checked alloys that were calculated at 100 to 200 µΩ cm, one constant did as well as this method (22%), so a small difference from another such alloy may not be real."]}}, "density_of_states": {"method": "Our sums over the same levels, in r²SCAN without spin, by our plane-wave PAW DFT code, each broadened by exp(−x²/s²) with s = 0.15 eV, and counting both spins.", "known_error": "It wasn't checked against measurements. A measured Sommerfeld coefficient is larger than the bare one, by the electrons' coupling to vibrations and spins.", "at_the_fermi_level_per_ev_and_atom": 0.93}, "run_times": ["r²SCAN ground state and Kubo–Greenwood sums in our DFT code (100 atoms): 229 s on 16 vCPUs (AMD EPYC)."]}